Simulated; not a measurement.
{"formula": "CuMg2InS4", "space_group": "I-42m", "property": "vacancy", "of": {"defect": "Cu vacancy", "charge": 0}, "method": {"name": "r²SCAN supercell, relaxed in a fixed cell", "program": "dft", "known_error": "In 25 pure metals the vacancy's energy was 0.3 eV from the measured one on average and up to 1.1 eV off, and five vacancies other than O's in compounds with a gap were 0.2 to 1.1 eV too low; no alloy or metallic compound was checked, and of magnetic compounds only two oxides, whose O vacancies were 0.3 and 0.9 eV too high."}, "notes": ["It is in a supercell of 64 atoms that repeats every 11.2 Å.", "In the compound the chemical potential of Cu is at most its element's, and wherever it is lower, the vacancy costs less by as much.", "This functional tends to spread holes that may really be localised, with a distortion and a deep level, and no starting structure was made to localise a single one.", "Only the neutral defect was calculated, though in a crystal with a gap a charged one may cost less.", "The remaining notes are on the crystal's structure and ground state.", "r²SCAN puts Cu's and Ag's filled d levels too high, so such a compound's gap is typically 0.6 to 1.1 eV too narrow, and can close."], "caution": "Some of these results are doubtful; see the notes after them.", "structure": {"cell": {"a": 5.609, "c": 11.159}, "sites": [["Cu", "2a", 0, 0, 0], ["Mg", "4d", 0, 0.5, 0.25], ["In", "2b", 0, 0, 0.5], ["S", "8i", 0.2385, 0.2385, 0.1223]], "relaxed_in": "r²SCAN", "starting_structure": "a calculated one, made by putting other elements into a structure from the Materials Project or the Crystallography Open Database and relaxing it with the learned potential PET-OMat"}, "values": {"formation_energy_with_its_atom_put_in_its_element_eV": 1.12, "the_same_with_no_atom_moved_eV": 1.27, "element_as": "fcc Cu (space group Fm-3m)", "change_of_net_moment_muB": 1.0}, "ground_state": {"method": "r²SCAN", "program": "dft", "energy_above_hull_meV_per_atom": 28, "magnetic_order": "none"}, "notes_on_the_results": {"notes": ["Relaxing moves the nearest atoms: 4 S by 0.01 Å outwards.", "The crystal's gap in r²SCAN is 1.53 eV, and the vacancy leaves 1.0 holes in the valence band or near it. Electrons or holes crowd the band of so small a cell, and an estimate of that, 0.21 eV, has been taken off the energy. Even so, the vacancy's energy can lie 0.5 eV from a lone one's.", "A learned potential (PET-OMat) gave DFT its first guess, and found no other low minimum by pushing the atoms around this vacancy. Two further starting structures for DFT had a new bond between two of the vacancy's anions. Those gave no clearly lower form."]}, "run_times": {"this_property": ["The learned potential PET-OMat, relaxations of a supercell with a vacancy (63 atoms, 1 defect position): 23 s on 16 vCPUs (AMD EPYC).", "r²SCAN relaxation in a fixed cell, 7 runs (9 k-points): from 12 s (64 atoms, 4 steps) to 74 s (63 atoms, 8 steps) on 16 vCPUs, summing to 5.5 min.", "r²SCAN single point, 8 runs (63 atoms, spin-polarised): from 18 s (9 k-points) to 2.6 min (16 k-points) on 16 vCPUs, summing to 8.1 min.", "r²SCAN single point, 2 runs (8 atoms): 6 s (72 k-points) and 8 s (128 k-points) on 4 vCPUs (Intel Xeon).", "Together these used 3.7 vCPU-hours.", "Its runs, timed or not, include those on the perfect crystal, but not any shared ones behind its element's energy."]}}